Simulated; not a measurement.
{"formula": "GdN", "space_group": "Fm-3m", "property": "relaxed structure and ground state", "method": {"name": "RPBE", "program": "dft", "in_general": "The crystal is relaxed with density functional theory in a plane-wave PAW code, using RPBE, a GGA functional, with spin. DFT starts from a learned potential's guess (PET-MAD or PET-OMat) where that lies near the starting structure, and from the starting structure too where the guess goes far. A few collinear magnetic orders are tried wherever a moment survives, and the relaxation keeps the starting symmetry unless such an order lowers it. All this is at 0 K, for perfectly ordered crystals, without zero-point energy, spin–orbit coupling, a Hubbard U or long-range dispersion forces."}, "caution": "Some of these results are doubtful; see the notes after them.", "values": {"volume_Å3_per_atom": 15.85, "density_g_per_cm3": 8.97, "formation_energy_eV_per_atom": -1.393, "band_gap_eV": 0.0, "magnetic_order": "ferromagnetic", "net_spin_moment_μB_per_formula_unit": 7.0, "largest_atomic_spin_moment_μB": 6.87}, "structure": {"cell": {"a": 5.023}, "sites": [["Gd", "4a", 0, 0, 0], ["N", "4b", 0.5, 0.5, 0.5]], "relaxed_in": "RPBE", "starting_structure": "a measured one from the Crystallography Open Database", "before_relaxation": {"space_group": "Fm-3m", "cell": {"a": 4.999}, "sites": [["Gd", "4a", 0, 0, 0], ["N", "4b", 0.5, 0.5, 0.5]]}}, "measured": ["Measured at an unlisted temperature: a = 4.999 Å (Wyckoff, Crystal Structures, volume 1, 1963; COD 9008638). The relaxed volume is 1.4% larger."], "notes_on_the_results": {"notes": ["Relaxed GdN: space group Fm-3m, 2 atoms in the primitive cell, 15.85 Å³ per atom, 8.97 g/cm³", "Neighbours: Gd has 6 N at 2.51 Å and 12 Gd at 3.55 Å [GdN₆ octahedron]. N has 6 Gd at 2.51 Å.", "Formation energy: −1.393 eV per atom, from ferromagnetic hcp Gd (space group P6_3/mmc) and N₂ molecules.", "Magnetism: undecided, since the lowest states are too close to rank with confidence. One has opposed spins and no net moment, and the results here are for another, which is ferromagnetic, with a net moment of 7.00 μB per formula unit (μ₀M = 2.574 T). The pairs that N bridges at over 140° are Gd–N–Gd at 5.02 Å (180°). The moments within atomic spheres, whose radii are about 0.4 of each atom's shortest bond and so grow with it, are Gd 6.87, N −0.10 μB.", "This is the lowest state found from five collinear starts. On the structure relaxed from parallel spins, rougher runs with fewer k-points give the states these energies in meV per Gd, by the share of Gd–Gd pairs that are opposed: parallel, 0; 1/3 at 3.55 Å and 1/3 at 5.02 Å, +4.5; 2/3 at 3.55 Å and none at 5.02 Å, +5.3; 2/3 at 3.55 Å and 1/3 at 5.02 Å, +6.9; half at 3.55 Å and all at 5.02 Å, +7.6. With each relaxed and with the full k-points, the best other state of short period lies 4.6 meV per Gd higher. An order that turns over less often, as with two layers up and two down, or unevenly, as with one spin in four, lies closer to parallel spins, at +4.0 meV per Gd with the full k-points, but isn't counted as the best other state.", "Band gap (RPBE): none, as the valence and conduction bands overlap, by at least 0.49 eV. The density of states at the Fermi level, averaged over about 0.1 eV, is 0.04 per eV per atom. Its spin polarisation is 100%, in favour of the majority spin. It is a half-metal: the minority spin has a gap of 1.19 eV, with the Fermi level 0.90 eV above the gap's lower edge."]}, "run_times": {"this_calculation": ["RPBE single point, 6 runs (spin-polarised): from 1 s (2 atoms, 7×7×7 k-mesh) to 12 s (4 atoms, 864 k-points, light settings) on 4 vCPUs, summing to 41 s.", "RPBE single point (8 atoms, 2,048 k-points, spin-polarised): 19 s on 16 vCPUs (AMD EPYC).", "RPBE relaxation, 3 runs (2 atoms, spin-polarised): from 9 s (14×14×14 k-mesh, 5 steps) to 24 s (19×19×19 k-mesh, 4 steps) on 4 vCPUs, summing to 47 s.", "RPBE relaxation (4 atoms, 4,096 k-points, spin-polarised, 5 steps): 29 s on 16 vCPUs (AMD EPYC).", "RPBE single point with band energies, 5 runs (2 atoms, 8,192 k-points, spin-polarised): from 6 s (bands at 13 k-points) to 9 s (bands at 693 k-points) on 4 vCPUs (AMD EPYC), summing to 35 s.", "Together these used 21 vCPU-minutes."]}}